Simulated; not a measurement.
{"formula": "Ba5Ir2O9", "space_group": "P321", "property": "relaxed structure and formation energy", "method": {"name": "r²SCAN", "program": "our DFT code", "known_error": "On oxides and halides in our tests, it missed measured formation enthalpies by 0.07 eV per atom and volumes by 1% on average. Its competing phases and elements may have used any of our builds. Put on one zero, their energies agreed within 0.13 meV per atom in nine of ten, but about one magnetic run in fifty ended in another state."}, "notes": ["A learned potential took the relaxation's first steps, and DFT finished it. No distortion of lower symmetry was looked for, except any that an order of spins or orbitals brings, so the crystal may be unstable against one.", "The values with spin–orbit coupling rest on a further run, with no atom moved. All the others leave it out. In our tests on six compounds, our DFT code and VASP differed by 0.01 eV per atom on average in the coupling's effect on the formation energy.", "The hull is built from a list of measured and predicted phases of these elements, in the same method. Most of those were relaxed by a learned potential and then loosely by DFT, which in a few left the potential's cell as it was.", "In our tests the cohesive energies of 22 transition metals missed by 0.4 eV per atom on average, and a compound carries its elements' errors in proportion.", "A label such as Ba1 counts that element's sites, in the structure's order.", "The formation energy is relative to bcc Ba, fcc Ir and O₂ molecules.", "Our list of phases has no other structure of this formula, so none was compared."], "caution": "Some of these results are doubtful; see the notes after them.", "values": {"formation_energy_eV_per_atom": -2.23, "energy_above_hull_meV_per_atom": 0, "cohesive_energy_eV_per_atom": 5.35, "band_gap_eV": 0.45, "gap_is_direct": false, "least_direct_gap_eV": 0.5, "density_g_per_cm3": 7.6, "volume_Å3_per_atom": 16.59, "magnetic_order": "none", "formation_energy_with_spin_orbit_eV_per_atom": -2.243, "band_gap_with_spin_orbit_eV": 0.57, "least_direct_gap_with_spin_orbit_eV": 0.59, "dimensions_of_bonding": 3, "is_polar": false, "nearest_neighbours_Å": {"Ir–O": 1.99, "Ba–O": 2.57}, "neighbours": {"Ba1 and Ba2": "6 O at 2.57 to 2.62 Å", "Ba3": "8 O (2 at 2.74, 4 at 2.81 and 2 at 2.88 Å)", "Ba4": "10 O at 2.80 to 3.10 Å", "Ba5": "9 O at 2.67 to 3.02 Å", "Ir1, Ir2 and Ir3": "6 O at 1.99 to 2.09 Å and 1 Ir at 2.49 Å [IrO₆ octahedron, angles 87 to 93°]", "O1 and O3": "2 Ir at 2.05 to 2.09 Å (73 to 75° apart) and 4 Ba at 2.67 to 2.89 Å", "O2, O4 and O5": "1 Ir at 1.99 to 2.04 Å and 5 Ba at 2.57 to 3.10 Å"}, "shortest_distances_of_other_pairs_Å": {"Ba–Ir": 3.19, "Ba–Ba": 3.69}, "lowest_mixture_of_other_formulas": [{"formula": "Ba4IrO6", "space_group": "R-3c", "share_of_atoms": 0.602, "formation_energy_eV_per_atom": -2.383, "structure_is_from": "the Materials Project"}, {"formula": "Ba4Ir3O10", "space_group": "Cmce", "share_of_atoms": 0.398, "formation_energy_eV_per_atom": -1.971, "structure_is_from": "the Materials Project"}], "energy_above_that_mixture_meV_per_atom": -11}, "structure": {"cell": {"a": 10.173, "c": 8.882}, "sites": [["Ba", "1a", 0, 0, 0], ["Ba", "2d", "1/3", "2/3", 0.2463], ["Ba", "3e", 0.6342, 0, 0], ["Ba", "3f", 0.6717, 0, 0.5], ["Ba", "6g", 0.0335, 0.3371, 0.7351], ["Ir", "2c", 0, 0, 0.3598], ["Ir", "2d", "1/3", "2/3", 0.6052], ["Ir", "2d", "1/3", "2/3", 0.8854], ["O", "3f", 0.1596, 0, 0.5], ["O", "6g", 0.0076, 0.8402, 0.2272], ["O", "6g", 0.1604, 0.6503, 0.7455], ["O", "6g", 0.1802, 0.4966, 0.0182], ["O", "6g", 0.1816, 0.5028, 0.4724]], "relaxed_in": "r²SCAN", "before_relaxation": {"source": "a guess, made by putting other elements into another crystal's structure, and relaxing or resizing it with learned potentials", "space_group": "P321", "cell": {"a": 10.192, "c": 8.832}, "sites": [["Ba", "1a", 0, 0, 0], ["Ba", "2d", "1/3", "2/3", 0.2429], ["Ba", "3e", 0.6341, 0, 0], ["Ba", "3f", 0.6721, 0, 0.5], ["Ba", "6g", 0.0336, 0.3366, 0.7348], ["Ir", "2c", 0, 0, 0.3579], ["Ir", "2d", "1/3", "2/3", 0.6022], ["Ir", "2d", "1/3", "2/3", 0.8825], ["O", "3f", 0.1579, 0, 0.5], ["O", "6g", 0.0098, 0.8394, 0.2271], ["O", "6g", 0.1608, 0.6497, 0.7424], ["O", "6g", 0.1799, 0.4962, 0.0152], ["O", "6g", 0.1815, 0.5018, 0.4706]]}}, "notes_on_the_results": {"notes": ["With a gap as narrow as this crystal's, r²SCAN can put the wrong valley lowest, as it does in Ge.", "Through its 6 to 10 O, each Ba shares faces with 0 to 6 Ba and 2 to 4 Ir, edges with 4 to 9 Ba, and corners with 4 to 8 Ba and 0 to 4 Ir. Through its 6 O, each Ir shares faces with 7 Ba and 1 Ir, and corners with 6 Ba.", "The relaxed crystal is itself among the listed phases, one built by analogy with a form of Ba₅Pt₂O₉.", "No moments survive from a start with parallel spins.", "The band gap is indirect, from M to A. The least direct gap lies at L.", "Its band edges weren't searched for again with spin–orbit coupling, so its gap with that may be too wide.", "In r²SCAN, a gap as narrow as this crystal's is often half the real one, or less."]}, "run_times": {"relaxation_and_ground_state": ["The learned potential PET-MAD, first guess at the structure, which DFT may not use (48 atoms): 17 s on 4 vCPUs (AMD EPYC).", "Our DFT code, r²SCAN single point, 3 runs (48 atoms): from 18 s (80 k-points) to 54 s (18 k-points, spin-polarised) on 16 vCPUs, summing to 1.9 min.", "Our DFT code, r²SCAN single point (48 atoms, 18 k-points): 35 s on 4 vCPUs (AMD EPYC).", "Our DFT code, r²SCAN relaxation (48 atoms, 36 k-points, 5 steps): 36 s on 16 vCPUs (AMD EPYC).", "Our DFT code, r²SCAN single point with band energies, 3 runs (48 atoms, 36 k-points): from 58 s (bands at 41 k-points) to 64 s (bands at 39 k-points) on 16 vCPUs (AMD EPYC), summing to 3.1 min.", "Our DFT code, r²SCAN+SOC single point with band energies (48 atoms, 18 k-points, bands at 10 k-points): 1.9 min on 16 vCPUs (AMD EPYC).", "Together these used 2.0 vCPU-hours."]}}